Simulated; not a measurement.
{"formula": "Na3AgNp2Te6", "space_group": "C2/m", "property": "orbital make-up of the electronic states", "method": {"name": "r²SCAN+rVV10, with Löwdin's projections of the states", "program": "our DFT code", "known_error": "In our tests on 61 crystals, our DFT code and VASP agreed within 0.05 eV on a centre and 1 point on a share nine times in ten, but another choice of orbitals often changes a share by 10 to 60% of itself, and typically moves a centre by 0.1 eV, or by 0.3 for an early metal's d and 0.7 for a metal's p."}, "notes": ["Our DFT code projects the states on free atoms' orbitals, made orthogonal by Löwdin's method, and our own script averages over energy, so counts and shares are approximate.", "A shell's centre is the mean energy of the middle 80% of its filled states, over all its element's atoms, and its marks are the means around their 10% and 90% points. Its count includes its share of the bonds, so a formally empty shell has one too.", "Energies are from the valence-band top, and states are counted down to −12 eV, or −17 for Np 6d, Te 5s and Te 5p. A shell may have gaps between its marks, so its centre is a mean and needn't be a level. Weight in a distant band can pull a mark far out, and the centre too.", "In reality the 5f states of Np are much changed by spin–orbit coupling and by correlation, which are left out, so their figures are only a rough guide.", "The shares of the highest filled and the lowest empty state are means over any states that are degenerate with them. Those within 0.3 eV can differ, since a flatter band nearby can outweigh that state.", "The rest of the states lies in shells that aren't named, such as most elements' outer s, or in no orbital, as between the atoms. Most metals' empty p shells aren't projected on, so their neighbours' counts and shares take in part of that weight.", "The d shell of Np is wide enough to take in part of the neighbours' states, so its weight in the filled states can be too high.", "These states are calculated without spin–orbit coupling, which would split Te 5p.", "The remaining notes are on the crystal's structure and ground state.", "A partly filled 5f shell has several states in r²SCAN, and a calculation can end in one that is up to 0.1 eV per atom above the lowest, with another gap and another ranking of the magnetic orders.", "The ground state's moments on neptunium are the spins alone, without the orbital moments that spin–orbit coupling brings. The real moments on neptunium, and their order, may be quite different, or they may vanish.", "With moments on an open 5f shell, the gap in r²SCAN+rVV10 was typically one to two thirds of HSE06's in our tests, both without spin–orbit coupling, which may narrow them.", "r²SCAN+rVV10 can choose the wrong magnetic order, or give one to a crystal that really has none."], "caution": "The crystal's structure or ground state is in some doubt; see the notes after the results.", "values": {"filled_shells": {"Ag 4d": {"electrons_per_atom": 9.9, "centre_eV": -3.3, "lower_mark_eV": -3.6, "upper_mark_eV": -2.0}, "Np 6d": {"electrons_per_atom": 2.3, "centre_eV": null, "lower_mark_eV": null, "upper_mark_eV": -1.1}, "Np 5f": {"electrons_per_atom": 4.0, "centre_eV": -1.11, "lower_mark_eV": -1.8, "upper_mark_eV": -0.6}, "Te 5s": {"electrons_per_atom": 1.7, "centre_eV": -10.24, "lower_mark_eV": -10.6, "upper_mark_eV": -9.2}, "Te 5p": {"electrons_per_atom": 4.6, "centre_eV": -1.8, "lower_mark_eV": -3.3, "upper_mark_eV": -0.5}}, "shares_within_0.3_eV_of_the_valence_band_top_percent": {"Te 5p": 68, "Np 5f": 14, "Ag 4d": 10, "Np 6d": 4, "Te 5s": 1, "the rest": 3}, "shares_within_0.3_eV_of_the_conduction_band_bottom_percent": {"Np 5f": 81, "Te 5p": 13, "Np 6d": 3, "Te 5s": 1, "the rest": 2}, "shares_of_the_highest_filled_state_percent": {"Te 5p": 70, "Np 5f": 13, "Ag 4d": 10, "Np 6d": 4, "the rest": 2}, "shares_of_the_lowest_empty_state_percent": {"Np 5f": 86, "Te 5p": 6, "Np 6d": 4, "Te 5s": 1, "the rest": 2}}, "structure": {"cell": {"a": 7.594, "b": 13.165, "c": 7.82, "beta": 108.91}, "sites": [["Na", "2a", 0, 0, 0], ["Na", "4g", 0, 0.3356, 0], ["Ag", "2d", 0, 0.5, 0.5], ["Np", "4h", 0, 0.1667, 0.5], ["Te", "4i", 0.2402, 0, 0.7348], ["Te", "8j", 0.247, 0.331, 0.7341]], "relaxed_in": "r²SCAN+rVV10", "starting_structure": "a calculated one from the Alexandria database"}, "ground_state": {"method": "r²SCAN+rVV10", "program": "our DFT code", "energy_above_hull_meV_per_atom": 69, "magnetic_order": "antiferromagnetic"}, "notes_on_the_results": {"notes": ["Part of Np 6d lies far down, among the s bands, which pull its lower mark down to −10.3 eV, and can pull its centre too, which comes out at −3.13 eV, so neither is given as a value.", "The remaining notes are on the crystal's structure and ground state.", "The ground state's band edges weren't searched for again with spin–orbit coupling, so its gap with that may be too wide."]}, "run_times": {"this_property": ["Our DFT code, r²SCAN+rVV10 single point with density of states (24 atoms, 36 k-points, 288-point k-mesh for the density of states, spin-polarised): 5.3 min on 16 vCPUs (Intel Xeon)."]}}